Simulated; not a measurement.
{"layers_of": "Cp", "formula": "C5H5", "series": "Only the coverage changes.", "abbreviations": {"Cp": "cyclopentadienyl, C5H5"}, "face": "hexagonal MoSi₂(10-11)", "about": "Part of a network of reactions for the thermal atomic layer deposition of MoSi2 on itself. The slab was cut from the crystal at rev-vdW-DF2's lattice (a = 4.612, c = 6.600 Å), and is 6.8 Å thick, with its lowest 45% of atoms held and Si outermost. In rev-vdW-DF2 it had the lowest surface energy, by only 0.7%, of 24 endings of 6 low-index faces that aren't polar, each in its smallest cell, at chemical potentials midway between those of the film's equilibria with its two neighbouring solids. In rev-vdW-DF2's tests of this slab with Cl, CO and an adatom, a finer k-mesh than the energies' moved an energy of adsorption by up to 0.02 eV (1.5%), a wider cell (where the site was the same) by 0.02 eV (1.3%), and more held layers by 0.03 eV (2.0%), where the percentages are of those energies' mean size. The solid MoSi2 of a cycle's reactions is the usual form, against which this one's static energy is +0.028 eV an atom in rev-vdW-DF2. The film is taken to be this form of the crystal, though it may grow in another, or be amorphous.", "method": "Plane-wave PAW DFT in our DFT code. rev-vdW-DF2 made the structures and vibrations, from starts that learned potentials proposed, and r²SCAN+rVV10, optB88-vdW and RPBE are single points on those structures. optB88-vdW is close kin to rev-vdW-DF2, so their agreement shows little. RPBE has no dispersion, so it binds large fragments too weakly, to the slab and to each other. A star marks what is adsorbed. Energies are electronic, with no zero-point energy unless they say so. PET-MAD ran with D3 dispersion. The slab is Mo30Si70, with its lowest 45 atoms held, in a cell of 1.78 nm² by 25 Å, with a dipole correction. Its k-mesh is 2×2 shifted for structures and 2×2 shifted for energies, which are extrapolated from a Gaussian smearing of 0.2 eV. Each energy had a search for lower electronic states. rev-vdW-DF2's also tested for a magnet, and the other methods have spin only where it found one. Each layer is the lowest that was found with every copy whole and touching the slab, and with no atom of the slab over about 1.8 Å from its site. It has to repeat with the cell, so an order that doesn't fit is missed. Copies may not come within bonding distance, of about 1.25 single bonds, except by metal, Si or B atoms, or as bare P. Nothing here tests a layer against breaking up, or against a compound of the film. The cell holds only a few copies, and some counts can't pack evenly in it. So where the binding jumps, and by how much, depends on the cell as well as on the ligand. ", "known_errors": ["Against 9 binding energies of H, O and small molecules on Ru, Rh and Ir, derived from measurements, the mean absolute error was 0.33 eV (29% of the mean size) in rev-vdW-DF2, 0.49 (43%) in r²SCAN+rVV10, 0.33 (29%) in optB88-vdW and 0.29 (25%) in RPBE. In rev-vdW-DF2, all of them were too strong. RPBE's error is mostly that of NH₃ and two alkanes, which it binds too weakly or not at all. In rev-vdW-DF2, 7 differences between them of over 0.2 eV (0.61 on average) were 25% off, and 100% had the right sign. So rev-vdW-DF2 missed our pass mark (0.2 eV and 25%, with differences under 50% off and 85% right in sign). Trends between faces are barely tested. No measured case had a halogen, a precursor or a large ligand, or was on Mo or a compound.", "Against the 7 densest layers seen in vacuum on Ru and Rh, the mean absolute error was 0.10 of a layer (17% of the mean size) in rev-vdW-DF2, 0.14 (23%) in r²SCAN+rVV10, 0.10 (17%) in optB88-vdW and 0.08 (14%) in RPBE. Ours end where one more molecule binds by under 30 kT, partly at assumed temperatures, and Cl's and Br's were 56% and 31% too dense in rev-vdW-DF2, though slow sticking may limit the measured ones. Against 2 measured falls of binding with coverage on Ru, the mean absolute error was 0.18 eV (41% of the mean size) in rev-vdW-DF2, 0.15 (34%) in r²SCAN+rVV10, 0.18 (40%) in optB88-vdW and 0.07 (16%) in RPBE. So rev-vdW-DF2 met our pass mark (20% in the layers, and 0.2 eV and 50% in the falls). No measured case was of a large ligand, or on Mo or a compound.", "For 42 random fragments and faces, a search twice as long from another seed differed by 0.010 eV a copy on average over 216 counts (4% of their mean change with coverage), and 0.24 at worst, where no atom of the slab had moved by over 0.8 Å. Where one had, it was 0.037 eV a copy on average over 69 counts (11% of their mean change with coverage), and 0.23 at worst.", "In 54 random cases with no spin in the narrower cells, VASP's r²SCAN+rVV10 gave the changes in a copy's mean energy with coverage within 0.011 eV of this program's on average (2.4% of their mean size), and 0.05 eV at worst."], "search": "At each count the learned potential PET-MAD began 64 to 112 relaxations, of ordered and random arrangements and of changes to the lowest. Another learned potential also ranked the lowest, with short anneals. DFT relaxed up to 5 of each count, and a lower one may exist.", "reaction": "5 CH4(g) → (Cp)* + 7.5 H2(g)", "how_to_read": "A further copy's energy is the mean for those added since the row before. Structures have z from the clean slab's highest atom, and leave out H. Distances between copies leave out H.", "clean_face_in_rev-vdW-DF2": {"sides_Å": [[13.87, 0.0], [-5.29, 12.82]], "repeats_of_its_smallest_cell": 5, "work_function_eV": 5.08, "highest_atoms_Å": "Si 0.94 11.81 -2.24; Si 2.40 1.55 -2.24; Si 4.78 9.24 -2.24; Si 8.61 6.68 -2.24; Si -1.43 4.11 -2.24; Mo -0.49 9.65 -2.36; Mo -4.32 12.22 -2.36; Mo 3.34 7.09 -2.36; Mo 7.18 4.52 -2.36; Mo 11.01 1.96 -2.36; Mo 6.53 1.48 -1.66; Mo 2.70 4.04 -1.66; Mo 5.07 11.74 -1.66; Mo 8.91 9.17 -1.66; Mo -1.13 6.61 -1.66; Mo 2.44 9.90 -1.22; Mo -1.39 12.47 -1.22; Mo 6.28 7.34 -1.22; Mo 10.11 4.78 -1.22; Mo 0.07 2.21 -1.22; Si 8.73 2.70 -1.00; Si 4.89 5.26 -1.00; Si 12.56 0.13 -1.00; Si -2.77 10.39 -1.00; Si 1.06 7.83 -1.00; Si 2.75 12.37 -0.60; Si 4.20 2.11 -0.60; Si 6.58 9.81 -0.60; Si 10.41 7.24 -0.60; Si 0.37 4.68 -0.60; Si 6.42 3.56 0.00; Si 2.58 6.12 0.00; Si 10.25 0.99 0.00; Si 8.79 11.25 0.00; Si -1.25 8.68 0.00; Si 0.20 10.64 -0.01; Si 1.66 0.38 -0.01; Si 4.04 8.08 -0.01; Si 7.87 5.51 -0.01; Si 11.70 2.95 -0.01"}, "layers": [{"copies": 1, "per_nm²": 0.6, "each_further_copy_eV": {"rev-vdW-DF2": 5.33, "r²SCAN+rVV10": 5.97, "optB88-vdW": 5.31, "RPBE": 6.69, "range": "1.38 eV, 24% of their mean size (0.66 eV without RPBE)", "signs": "agree"}, "in_rev-vdW-DF2": {"copies_by_their_bonds": {"C to 1 Si (×2)": 1}, "bonds_to_the_slab_Å": {"C–Si": "1.99 to 2.21"}, "mean_bader_charge_e": -0.58, "work_function_eV": 4.52, "largest_move_of_a_slab_atom_Å": 0.31, "structure_Å": "C 9.16 11.48 1.78; C 10.20 10.53 2.20; C 11.32 11.23 2.64; C 11.07 12.61 2.55; C 9.79 12.84 1.96"}}, {"copies": 2, "per_nm²": 1.1, "each_further_copy_eV": {"rev-vdW-DF2": 5.66, "r²SCAN+rVV10": 6.25, "optB88-vdW": 5.77, "RPBE": 7.6, "range": "1.94 eV, 31% of their mean size (0.59 eV without RPBE)", "signs": "agree"}, "mean_of_all_copies_eV": {"rev-vdW-DF2": 5.49, "r²SCAN+rVV10": 6.11, "optB88-vdW": 5.54, "RPBE": 7.14}, "in_rev-vdW-DF2": {"copies_by_their_bonds": {"C to 1 Mo; C to 1 Si (×4)": 1, "C to 1 Si (×2)": 1}, "bonds_to_the_slab_Å": {"C–Mo": "2.44", "C–Si": "1.89 to 2.21"}, "to_the_nearest_other_copy_Å": "4.81", "mean_bader_charge_e": -1.58, "work_function_eV": 4.22, "largest_move_of_a_slab_atom_Å": 0.41, "structure_Å": "C 0.24 5.44 1.09; C -0.94 6.37 0.76; C -0.54 7.76 1.30; C 0.95 7.76 0.99; C 1.46 6.35 1.33; C 6.84 3.77 1.79; C 7.91 2.86 2.22; C 9.01 3.60 2.65; C 8.70 4.97 2.56; C 7.43 5.15 1.96"}}, {"copies": 3, "per_nm²": 1.7, "each_further_copy_eV": {"rev-vdW-DF2": 5.52, "r²SCAN+rVV10": 6.21, "optB88-vdW": 5.49, "RPBE": 6.93, "range": "1.44 eV, 24% of their mean size (0.72 eV without RPBE)", "signs": "agree"}, "mean_of_all_copies_eV": {"rev-vdW-DF2": 5.5, "r²SCAN+rVV10": 6.14, "optB88-vdW": 5.52, "RPBE": 7.07}, "in_rev-vdW-DF2": {"copies_by_their_bonds": {"C to 1 Si (×2)": 2, "C to 1 Mo and 1 Si; C to 1 Si (×4)": 1}, "bonds_to_the_slab_Å": {"C–Mo": "2.44", "C–Si": "1.89 to 2.42"}, "to_the_nearest_other_copy_Å": "4.14 to 4.85", "mean_bader_charge_e": -1.26, "work_function_eV": 3.92, "largest_move_of_a_slab_atom_Å": 0.43, "structure_Å": "C -4.67 11.41 1.79; C -3.62 10.46 2.19; C -2.51 11.16 2.62; C -2.77 12.54 2.57; C -4.05 12.76 2.01; C 0.24 5.44 1.10; C -0.94 6.37 0.77; C -0.53 7.76 1.31; C 0.96 7.76 1.00; C 1.46 6.35 1.33; C 6.84 3.74 1.80; C 7.94 2.86 2.23; C 9.00 3.63 2.67; C 8.66 4.99 2.60; C 7.39 5.13 2.00"}}, {"copies": 4, "per_nm²": 2.2, "mean_of_all_copies_eV": {"rev-vdW-DF2": 5.48, "r²SCAN+rVV10": 6.11, "optB88-vdW": 5.46, "RPBE": 7.05}, "in_rev-vdW-DF2": {"copies_by_their_bonds": {"C to 1 Si (×2)": 2, "C to 1 Si": 1, "C to 1 Mo and 1 Si; C to 1 Si (×4)": 1}, "bonds_to_the_slab_Å": {"C–Mo": "2.44", "C–Si": "1.89 to 2.42"}, "to_the_nearest_other_copy_Å": "3.48 to 3.87", "mean_bader_charge_e": -1.12, "work_function_eV": 3.84, "largest_move_of_a_slab_atom_Å": 1.01, "structure_Å": "C 5.53 10.11 2.10; C 6.26 9.07 2.79; C 5.48 7.95 2.85; C 4.23 8.21 2.13; C 4.29 9.63 1.76; C -4.68 11.40 1.79; C -3.64 10.44 2.18; C -2.51 11.12 2.61; C -2.76 12.51 2.56; C -4.04 12.75 2.01; C 0.19 5.41 1.09; C -0.96 6.38 0.76; C -0.53 7.75 1.31; C 0.96 7.72 0.98; C 1.43 6.30 1.34; C 6.87 3.72 1.82; C 7.89 2.76 2.24; C 9.04 3.43 2.64; C 8.82 4.81 2.53; C 7.54 5.07 1.97"}}, {"copies": 5, "per_nm²": 2.8, "mean_of_all_copies_eV": {"rev-vdW-DF2": 5.56, "r²SCAN+rVV10": 6.24, "optB88-vdW": 5.52, "RPBE": 7.12}, "in_rev-vdW-DF2": {"copies_by_their_bonds": {"C to 1 Si": 4, "C to 1 Mo and 1 Si; C to 1 Si (×4)": 1}, "bonds_to_the_slab_Å": {"C–Mo": "2.45", "C–Si": "1.90 to 2.41"}, "to_the_nearest_other_copy_Å": "3.27 to 3.61", "mean_bader_charge_e": -0.99, "work_function_eV": 4.06, "largest_move_of_a_slab_atom_Å": 1.05, "structure_Å": "C -4.71 11.18 1.82; C -3.63 10.25 2.22; C -2.65 10.95 2.87; C -3.03 12.33 2.96; C -4.23 12.52 2.30; C 5.76 9.87 2.14; C 6.49 8.75 2.68; C 5.65 7.67 2.73; C 4.35 8.06 2.17; C 4.46 9.49 1.89; C 0.20 5.43 1.09; C -0.94 6.41 0.77; C -0.49 7.78 1.31; C 0.99 7.73 0.97; C 1.45 6.31 1.32; C 4.04 2.28 1.63; C 4.40 3.54 2.33; C 5.39 3.28 3.24; C 5.72 1.87 3.18; C 4.92 1.26 2.26; C 9.49 2.86 2.92; C 10.90 3.11 2.85; C 11.52 2.06 2.19; C 10.48 1.06 1.83; C 9.22 1.64 2.36"}}, {"copies": 6, "per_nm²": 3.4, "mean_of_all_copies_eV": {"rev-vdW-DF2": 5.58, "r²SCAN+rVV10": 6.24, "optB88-vdW": 5.52, "RPBE": 7.12}, "in_rev-vdW-DF2": {"copies_by_their_bonds": {"C to 1 Si": 5, "C to 1 Mo and 1 Si; C to 1 Si (×4)": 1}, "bonds_to_the_slab_Å": {"C–Mo": "2.46", "C–Si": "1.89 to 2.41"}, "to_the_nearest_other_copy_Å": "3.21 to 3.46", "mean_bader_charge_e": -0.94, "work_function_eV": 4.03, "largest_move_of_a_slab_atom_Å": 0.9, "structure_Å": "C 0.97 12.70 3.35; C 0.08 12.52 2.33; C 0.07 11.09 1.94; C 1.00 10.45 2.89; C 1.54 11.41 3.70; C 10.84 2.55 3.30; C 9.65 1.76 3.50; C 9.68 0.68 2.65; C 10.87 0.78 1.79; C 11.59 1.98 2.30; C -4.88 11.21 1.86; C -3.90 10.23 2.41; C -3.01 10.90 3.20; C -3.32 12.30 3.20; C -4.42 12.52 2.40; C 6.95 3.18 1.85; C 5.80 3.35 2.78; C 6.09 4.36 3.65; C 7.41 4.87 3.37; C 7.94 4.19 2.30; C 0.22 5.39 1.09; C -0.93 6.37 0.77; C -0.47 7.74 1.31; C 1.00 7.69 0.93; C 1.47 6.28 1.33; C 6.28 8.74 3.04; C 5.63 9.95 2.59; C 4.43 9.64 2.01; C 4.26 8.18 2.04; C 5.46 7.68 2.75"}}, {"copies": 7, "per_nm²": 3.9, "mean_of_all_copies_eV": {"rev-vdW-DF2": 5.66, "r²SCAN+rVV10": 6.34, "optB88-vdW": 5.59, "RPBE": 7.23}, "in_rev-vdW-DF2": {"copies_by_their_bonds": {"C to 1 Si": 4, "C to 1 Si (×2)": 2, "C to 1 Mo and 1 Si; C to 1 Si (×4)": 1}, "bonds_to_the_slab_Å": {"C–Mo": "2.45", "C–Si": "1.89 to 2.41"}, "to_the_nearest_other_copy_Å": "2.96 to 3.55", "mean_bader_charge_e": -0.91, "work_function_eV": 3.9, "largest_move_of_a_slab_atom_Å": 1.05, "structure_Å": "C 0.21 5.37 1.08; C -0.94 6.35 0.76; C -0.48 7.72 1.31; C 1.00 7.67 0.95; C 1.44 6.25 1.32; C 11.25 2.98 3.00; C 9.99 2.45 3.39; C 9.78 1.25 2.73; C 10.89 1.00 1.81; C 11.82 2.15 2.03; C 3.69 3.62 2.23; C 2.59 3.63 3.05; C 2.02 2.30 3.10; C 2.77 1.48 2.30; C 3.88 2.25 1.68; C 8.86 9.67 2.35; C 9.31 10.98 1.82; C 8.53 11.98 2.60; C 7.66 11.31 3.42; C 7.87 9.89 3.27; C 0.34 10.84 1.97; C -0.95 10.70 2.69; C -1.07 11.71 3.60; C 0.11 12.56 3.52; C 0.95 12.06 2.57; C 7.35 3.63 1.81; C 6.54 3.71 3.01; C 6.69 4.96 3.61; C 7.64 5.70 2.91; C 8.13 4.93 1.79; C 4.73 8.06 2.13; C 4.31 9.49 2.17; C 3.41 9.66 3.18; C 3.20 8.38 3.84; C 3.98 7.44 3.25"}}, {"copies": 8, "per_nm²": 4.5, "mean_of_all_copies_eV": {"rev-vdW-DF2": 5.75, "r²SCAN+rVV10": 6.41, "optB88-vdW": 5.68, "RPBE": 7.41}, "in_rev-vdW-DF2": {"copies_by_their_bonds": {"C to 1 Si": 6, "C to 1 Mo; C to 1 Si (×4)": 2}, "bonds_to_the_slab_Å": {"C–Mo": "2.41 to 2.42", "C–Si": "1.88 to 2.06"}, "to_the_nearest_other_copy_Å": "3.16 to 3.32", "mean_bader_charge_e": -1.11, "work_function_eV": 4.12, "largest_move_of_a_slab_atom_Å": 1.3, "structure_Å": "C -0.57 9.82 3.85; C 0.88 9.69 3.85; C 1.38 10.36 2.78; C 0.26 10.97 2.01; C -0.95 10.56 2.78; C 9.37 11.80 2.79; C 9.16 11.10 3.95; C 9.25 9.68 3.66; C 9.51 9.51 2.33; C 9.61 10.84 1.69; C 7.75 5.02 3.92; C 9.11 5.53 3.93; C 9.35 6.18 2.76; C 8.10 6.18 1.94; C 7.15 5.38 2.76; C 0.21 5.32 1.08; C -0.97 6.24 0.71; C -0.59 7.61 1.27; C 0.89 7.65 0.93; C 1.42 6.26 1.31; C 7.97 0.26 1.09; C 6.83 1.22 0.74; C 7.25 2.59 1.29; C 8.73 2.57 0.94; C 9.20 1.15 1.31; C 2.58 3.61 3.16; C 2.23 2.21 3.27; C 3.04 1.49 2.44; C 3.97 2.41 1.74; C 3.61 3.74 2.28; C 11.63 3.35 2.95; C 10.86 2.78 3.92; C 11.22 1.38 4.05; C 12.20 1.09 3.16; C 12.53 2.32 2.38; C 4.80 9.73 1.87; C 4.16 8.40 1.94; C 4.91 7.69 3.00; C 5.94 8.49 3.43; C 5.87 9.75 2.74"}}, {"copies": 10, "per_nm²": 5.6, "mean_of_all_copies_eV": {"rev-vdW-DF2": 6.22, "r²SCAN+rVV10": 6.91, "optB88-vdW": 6.12, "RPBE": 7.98}, "in_rev-vdW-DF2": {"copies_by_their_bonds": {"C to 1 Si": 8, "C to 1 Mo; C to 1 Si (×4)": 2}, "bonds_to_the_slab_Å": {"C–Mo": "2.39 to 2.44", "C–Si": "1.84 to 2.08"}, "to_the_nearest_other_copy_Å": "2.88 to 3.15", "mean_bader_charge_e": -0.99, "work_function_eV": 4.16, "largest_move_of_a_slab_atom_Å": 1.57, "structure_Å": "C 7.24 7.03 3.74; C 7.70 5.74 4.20; C 8.06 4.99 3.11; C 7.89 5.80 1.88; C 7.39 7.09 2.39; C 0.36 5.46 1.04; C -0.81 6.38 0.68; C -0.40 7.75 1.20; C 1.07 7.76 0.87; C 1.57 6.38 1.28; C 7.98 0.17 1.01; C 6.76 1.05 0.70; C 7.10 2.34 1.41; C 8.56 2.53 0.97; C 9.14 1.14 1.24; C 4.49 5.28 3.24; C 3.98 5.14 4.50; C 4.27 3.81 4.98; C 4.97 3.13 4.02; C 5.20 4.04 2.87; C -3.55 7.87 1.57; C -3.30 6.96 2.70; C -2.63 7.62 3.69; C -2.39 8.98 3.28; C -2.90 9.14 2.02; C 2.06 3.39 2.65; C 1.18 3.38 3.69; C 0.96 2.01 4.09; C 1.69 1.19 3.29; C 2.43 2.01 2.30; C 11.91 4.21 2.95; C 11.18 3.92 4.06; C 10.85 2.51 4.05; C 11.39 1.96 2.93; C 12.09 2.98 2.13; C 8.76 11.21 2.00; C 7.93 12.36 2.47; C 7.30 12.01 3.62; C 7.62 10.64 3.94; C 8.46 10.14 3.00; C 0.92 10.87 2.84; C 0.61 11.76 3.83; C -0.64 12.42 3.49; C -1.09 11.94 2.30; C -0.14 10.90 1.81; C 4.44 8.70 2.05; C 4.87 10.10 2.34; C 4.29 10.52 3.49; C 3.47 9.45 4.02; C 3.51 8.39 3.17"}}], "denser_layers": "With 11 copies PET-MAD's relaxations left no such layer: two copies came within bonding distance (31 starts); a copy rose out of contact with the slab (1 start). DFT didn't try that count. So the last row is where the search ended, and a real layer may saturate before or after it.", "unevenness": "In rev-vdW-DF2 these counts lie above patches of a thinner and a denser layer: 2 (0.13 eV a cell). Either the copies gather into islands, or the denser layer rebuilds the face, or the cell or the search missed a lower arrangement.", "whether_the_methods_agree_on_further_copies": {"margin_eV": 0.05, "on_each_member's_sign": {"agree": 3, "disagree": 0}, "on_each_pair's_order": {"agree": 2, "disagree": 0, "too_close_to_tell": 1}}, "doubts": ["Some of these results are doubtful; see the notes after them."], "notes_on_the_results": {"doubts": ["With 4, 5, 6, 7, 8, 10 in the cell, atoms of the slab move by up to 1.6 Å, which the listed structures don't show. So those energies include a lifting of atoms or a rebuilding of the face, which wasn't searched for itself. They can lie several eV a cell above the lowest, so no further copy's energy is listed between such a row and the next."]}, "run_times": ["a search for a fragment's layers with the learned potential PET-MAD (250 atoms): 10,690 s on 16 vCPUs (Intel Xeon).", "anneals by molecular dynamics, and relaxations with a learned potential, and not DFT, 9 runs (110 to 200 atoms): 99 to 149 s each on one shared H100.", "relaxations with a learned potential, and not DFT, 9 runs (110 to 200 atoms): 2 to 5 s each on one shared H100.", "rev-vdW-DF2 relaxation of a slab in our DFT code, 39 runs (100 to 200 atoms): 72 to 2,039 s each on 16 vCPUs (AMD EPYC, Intel Xeon).", "rev-vdW-DF2 single point on a slab in our DFT code, with a search for lower electronic states, 11 runs (100 to 200 atoms): 22 to 648 s each on 16 vCPUs (AMD EPYC, Intel Xeon).", "r²SCAN+rVV10 single point on a slab in our DFT code, with a search for lower electronic states, 10 runs (100 to 200 atoms): 105 to 389 s each on 16 vCPUs (AMD EPYC, Intel Xeon).", "optB88-vdW single point on a slab in our DFT code, with a search for lower electronic states, 10 runs (100 to 200 atoms): 34 to 125 s each on 16 vCPUs (AMD EPYC, Intel Xeon).", "RPBE single point on a slab in our DFT code, with a search for lower electronic states, 10 runs (100 to 200 atoms): 23 to 182 s each on 16 vCPUs (AMD EPYC, Intel Xeon)."]}